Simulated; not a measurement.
{"formula": "Ag3Hf2F14", "space_group": "P-1", "property": "electric field gradients and quadrupole couplings", "method": {"name": "r²SCAN", "program": "dft", "known_error": "In our tests on 74 crystals, none a known magnet or with a U, 83 quadrupole couplings lay typically 10% from the measured ones, but small ones can be far off, and in four salts with nearly degenerate d orbitals Fe's Mössbauer splittings were mostly 1.6 to 3 times too large."}, "notes": ["The gradients are for atoms at rest. Vzz is the tensor's principal value of largest size. A coupling is the size of eQVzz/h, for the isotope's tabulated quadrupole moment Q (Stone, IAEA, INDC(NDS)-0833, 2021). A site's number counts its element's sites in the structure's order.", "Spin–orbit coupling is left out, which can move the gradients at and beside Hf. In our tests it moved some heavy elements' by next to nothing, and Bi's in Bi₂Se₃ by over half.", "The gradients are those of the magnetic state, whose order, uneven filling of the orbitals or slight distortion can give a site a gradient or an asymmetry that the structure's symmetry forbids. Where it makes a site's atoms differ, the largest is given. An NQR line leaves out the hyperfine field of that order, which would split it.", "The remaining notes are on the crystal's structure and ground state.", "r²SCAN can choose the wrong magnetic order, or give one to a crystal that really has none."], "caution": "Some of these results are doubtful; see the notes after them.", "structure": {"cell": {"a": 5.635, "b": 5.688, "c": 9.214, "alpha": 87.82, "beta": 88.52, "gamma": 71.94}, "sites": [["Ag", "1a", 0, 0, 0], ["Ag", "2i", 0.1835, 0.1924, 0.6077], ["Hf", "2i", 0.4052, 0.4063, 0.2138], ["F", "1b", 0, 0, 0.5], ["F", "1e", 0.5, 0.5, 0], ["F", "2i", 0.157, 0.2852, 0.1264], ["F", "2i", 0.1591, 0.5097, 0.3899], ["F", "2i", 0.1722, 0.7639, 0.1728], ["F", "2i", 0.31, 0.8965, 0.8573], ["F", "2i", 0.3582, 0.4214, 0.712], ["F", "2i", 0.4966, 0.8599, 0.6184]], "relaxed_in": "r²SCAN", "starting_structure": "a measured one from the Crystallography Open Database"}, "values": {"sites": {"Ag1": {"Vzz_1e21_V_per_m2": -23.4, "asymmetry": 0.16}, "Ag2": {"Vzz_1e21_V_per_m2": -16.5, "asymmetry": 0.55}, "Hf": {"Vzz_1e21_V_per_m2": -10.7, "asymmetry": 0.83, "Vzz_axis": "towards a neighbouring F", "isotope": "177Hf", "quadrupole_coupling_size_MHz": 870, "highest_NQR_line_MHz": 173}, "F1": {"Vzz_1e21_V_per_m2": 26.7, "asymmetry": 0.04}, "F2": {"Vzz_1e21_V_per_m2": 10.4, "asymmetry": 0.38}, "F3": {"Vzz_1e21_V_per_m2": 4.64, "asymmetry": 0.06}, "F4": {"Vzz_1e21_V_per_m2": 9.16, "asymmetry": 0.46}, "F5": {"Vzz_1e21_V_per_m2": 10.9, "asymmetry": 0.22}, "F6": {"Vzz_1e21_V_per_m2": 10.6, "asymmetry": 0.21}, "F7": {"Vzz_1e21_V_per_m2": 10.6, "asymmetry": 0.08}, "F8": {"Vzz_1e21_V_per_m2": 9.17, "asymmetry": 0.31}}}, "ground_state": {"method": "r²SCAN", "program": "dft", "energy_above_hull_meV_per_atom": 25, "magnetic_order": "antiferromagnetic"}, "notes_on_the_results": {"notes": ["Where the asymmetry is near 1, Vzz's sign and axis say little.", "The remaining notes are on the crystal's structure and ground state.", "The crystal's relaxation began in space group C2/m with 19 atoms in the primitive cell, and didn't keep that symmetry.", "Without a U, the gap in r²SCAN of a compound with moments on an open d shell can be several times too narrow."]}, "run_times": {"this_property": ["r²SCAN single point with electric field gradients (38 atoms, 96 k-points, spin-polarised): 5.0 min on 16 vCPUs (Intel Xeon)."]}}